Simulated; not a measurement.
{"formula": "Rb2UCl5F", "space_group": "Cm", "property": "magnetic ordering temperature, exchange couplings and magnons", "method": {"name": "r²SCAN+U (U = 1 eV on uranium) fit to collinear orders' energies, with a classical Monte Carlo", "program": "The DFT code and UppASD 6.0.2", "known_error": "Our tests had too few crystals with such spins to give its error."}, "notes": ["These values belong to the calculated collinear order, which may well not be the real one, and another order would have others.", "The couplings are from the energies of collinear orders, with the relaxed crystal held. 14 runs were made, in cells of up to 36 atoms. The k-meshes have 9 to 27 points.", "The Curie–Weiss temperature is much rougher than an ordering temperature, and can have the wrong sign where couplings compete.", "With the same couplings, quantum spins S would have mean-field and Curie–Weiss temperatures (S + 1)/S times as large as these classical ones.", "With a U the couplings and magnons may still be too strong. Classical spins order too low, which can hide that in the temperature.", "The remaining notes are on the crystal's structure and ground state.", "The ground state's moments on uranium are the spins alone, without the orbital moments that spin–orbit coupling brings. The real moments on uranium, and their order, may be quite different, or they may vanish.", "An order of f orbitals can distort a crystal far more here than it really does.", "In our tests on UO₂, CeO₂ and CeF₃, the gap in r²SCAN+U was about 1 to 3 eV too narrow (against the measured gaps in Chen and Kaltsoyannis, J. Phys. Chem. C 126, 11426, 2022; Lukens et al., Chemical Science, 2023; and Itoh et al., Journal of Luminescence, 2009).", "With spin–orbit coupling a gap in r²SCAN+U is usually too narrow, so it needn't be nearer the real one than the gap without.", "r²SCAN+U can choose the wrong magnetic order, or give one to a crystal that really has none."], "caution": "Some of these results are doubtful; see the notes after them.", "structure": {"cell": {"a": 12.477, "b": 7.518, "c": 7.631, "beta": 127.58}, "sites": [["Rb", "2a", 0, 0, 0], ["Rb", "2a", 0.4946, 0, 0.5264], ["U", "2a", 0.2456, 0, 0.7817], ["Cl", "2a", 0.504, 0, 0.9674], ["Cl", "4b", 0.2096, 0.2453, 0.4994], ["Cl", "4b", 0.2888, 0.2488, 0.0659], ["F", "2a", 0.0446, 0, 0.6657]], "relaxed_in": "r²SCAN+U (U = 1 eV on uranium)", "starting_structure": "a calculated one from the Alexandria database"}, "values": {"curie_temperature_K": null}, "ground_state": {"method": "r²SCAN+U", "program": "dft", "energy_above_hull_meV_per_atom": 26, "magnetic_order": "ferromagnetic", "kind_of_order_is_decided_in_this_method": false}, "notes_on_the_results": {"notes": ["Because of the f moments of U, none of the figures below is given as a value.", "They are fitted to E = −Σ J e·e over pairs of unit vectors, so a positive J favours parallel spins. There are 4 couplings, out to 7.6 Å, which take in those of longer bonds. The fit misses the energies by 0.00 meV per spin, where those energies span 0.07 meV per spin. The spins are U 2.0 μB, by the orders' net moments. Spin–orbit coupling is left out, and the functional describes the f moments of U badly, so what follows may be far from the truth.", "The chief couplings in meV, each with the first atom's number of such neighbours: U–U +0.02 (4 at 7.29 Å), 0.00 (4 at 7.29 Å), 0.00 (2 at 7.52 Å), 0.00 (2 at 7.63 Å).", "All of one atom's couplings add up to: U +0.07 meV.", "In the model this order is stable against every small turn, so no spiral, canting or other order lies lower.", "In a classical Monte Carlo (UppASD) it orders at 0.18 K, against 0.28 K in mean field. The Curie–Weiss temperature is +0.28 K for these classical spins.", "Magnons, by UppASD's linear spin-wave theory without anisotropy: their band is 0.15 meV wide, and the stiffness D of ħω = Dq² is 0.43 meV Å², the geometric mean of three principal values that run from 0.15 to 1.4. That is an exchange stiffness A of 0.00 pJ/m.", "The remaining notes are on the crystal's structure and ground state.", "The crystal's relaxation moved far from the starting structure.", "The crystal's relaxation began in space group I4mm with 9 atoms in the primitive cell, and didn't keep that symmetry.", "The magnetic order is undecided, since the lowest states are too close to rank with confidence. The spins lie 7.3 Å or more apart and hardly couple, so they would be paramagnetic at all but the lowest temperatures."]}, "run_times": {"this_property": ["r²SCAN+U single point, 10 runs (spin-polarised): from 29 s (18 atoms, 18 k-points) to 2.6 min (18 atoms, 3×3×3 k-mesh) on 16 vCPUs (Intel Xeon), summing to 13 min.", "r²SCAN+U single point, 4 runs (18 atoms, 18 k-points, spin-polarised): 89 s to 2.7 min each on 4 vCPUs, summing to 7.9 min.", "UppASD, classical Heisenberg Monte Carlo temperature scan with the model's ground state and spin waves (1 spin and 6 couplings per cell, supercells of some thousands of spins): 19 s on 16 vCPUs (AMD EPYC).", "Together these used 4.0 vCPU-hours."]}}